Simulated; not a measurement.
{"formula": "C25H20N2O8", "space_group": "P1", "property": "relaxed structure and formation energy", "method": {"name": "r²SCAN+rVV10", "program": "dft", "known_error": "On molecular and organic crystals with hydrogen in our tests, none with a Hubbard U, it put 14 formation energies 0.1 eV per atom below their measured enthalpies, and made volumes 5% too small, on average. Its competing phases and elements may have used any of our builds. Put on one zero, their energies agreed within 0.13 meV per atom in nine of ten, but about one magnetic run in fifty ended in another state."}, "notes": ["The hull is built from a list of measured and predicted phases of these elements, in the same method. Most of those were relaxed by a learned potential and then loosely by DFT, which in a few left the potential's cell as it was.", "The formation energy leaves out zero-point energy, which matters with so much hydrogen.", "The cohesive energy is relative to free atoms, and not to free molecules.", "An organic compound can lie far above the hull and still keep, since its bonds change only over high barriers.", "The groups are judged by their atoms' distances, and leave out bonds to metals.", "A label such as C1 counts that element's sites, in the structure's order.", "The formation energy is relative to graphite, H₂ molecules, O₂ molecules and N₂ molecules.", "Our list of phases has no other structure of this formula, so none was compared."], "caution": "Some of these results are doubtful; see the notes after them.", "structure": {"cell": {"a": 6.321, "b": 7.002, "c": 12.116, "alpha": 98.79, "beta": 99.58, "gamma": 91.02}, "sites": [["C", "1a", 0, 0, 0], ["C", "1a", 0.0231, 0.4841, 0.5055], ["C", "1a", 0.0288, 0.5337, 0.3128], ["C", "1a", 0.0189, 0.2007, 0.0202], ["C", "1a", 0.1221, 0.5618, 0.4269], ["C", "1a", 0.3518, 0.0601, 0.4687], ["C", "1a", 0.3751, 0.0717, 0.6685], ["C", "1a", 0.411, 0.958, 0.7638], ["C", "1a", 0.4122, 0.7565, 0.7464], ["C", "1a", 0.4396, 0.6575, 0.8381], ["C", "1a", 0.4451, 0.0614, 0.8738], ["C", "1a", 0.4704, 0.7637, 0.9464], ["C", "1a", 0.477, 0.9649, 0.9661], ["C", "1a", 0.5425, 0.2105, 0.3333], ["C", "1a", 0.5698, 0.1125, 0.4414], ["C", "1a", 0.7021, 0.9328, 0.4238], ["C", "1a", 0.6956, 0.2738, 0.5312], ["C", "1a", 0.742, 0.3404, 0.3521], ["C", "1a", 0.8345, 0.3728, 0.4665], ["C", "1a", 0.8369, 0.4241, 0.2747], ["C", "1a", 0.8614, 0.3059, 0.7241], ["C", "1a", 0.9173, 0.9924, 0.8005], ["C", "1a", 0.9255, 0.1946, 0.8185], ["C", "1a", 0.9527, 0.8935, 0.8918], ["C", "1a", 0.9792, 0.2976, 0.928], ["H", "1a", 0.0611, 0.2772, 0.1059], ["H", "1a", 0.093, 0.5057, 0.5945], ["H", "1a", 0.1051, 0.5987, 0.253], ["H", "1a", 0.2727, 0.6454, 0.4548], ["H", "1a", 0.2632, 0.9544, 0.4004], ["H", "1a", 0.2566, 0.1868, 0.4834], ["H", "1a", 0.3918, 0.6767, 0.6613], ["H", "1a", 0.3979, 0.2954, 0.3272], ["H", "1a", 0.4364, 0.5014, 0.8248], ["H", "1a", 0.446, 0.2175, 0.8866], ["H", "1a", 0.5037, 0.043, 0.0518], ["H", "1a", 0.5253, 0.103, 0.2566], ["H", "1a", 0.5854, 0.3751, 0.5669], ["H", "1a", 0.6155, 0.8267, 0.3549], ["H", "1a", 0.7352, 0.8652, 0.4998], ["H", "1a", 0.763, 0.405, 0.186], ["H", "1a", 0.8554, 0.9696, 0.4002], ["H", "1a", 0.878, 0.912, 0.7155], ["H", "1a", 0.9408, 0.7374, 0.8782], ["H", "1a", 0.9863, 0.4539, 0.9407], ["O", "1a", 0.0022, 0.7184, 0.0771], ["O", "1a", 0.0832, 0.9884, 0.192], ["O", "1a", 0.3493, 0.2449, 0.6828], ["O", "1a", 0.3757, 0.9634, 0.5682], ["O", "1a", 0.4889, 0.4832, 0.0262], ["O", "1a", 0.5131, 0.7572, 0.1388], ["O", "1a", 0.8096, 0.1894, 0.6244], ["O", "1a", 0.8481, 0.4803, 0.7368], ["N", "1a", 0.0313, 0.8955, 0.097], ["N", "1a", 0.4933, 0.6606, 0.0442]], "relaxed_in": "r²SCAN+rVV10", "before_relaxation": {"source": "a measured one from the Crystallography Open Database", "space_group": "P1", "cell": {"a": 6.717, "b": 7.176, "c": 12.147, "alpha": 99.02, "beta": 99.36, "gamma": 91.87}, "sites": [["C", "1a", 0, 0, 0], ["C", "1a", 0.0001, 0.481, 0.5076], ["C", "1a", 0.0034, 0.5317, 0.3161], ["C", "1a", 0.012, 0.1909, 0.0202], ["C", "1a", 0.0894, 0.5584, 0.4283], ["C", "1a", 0.3574, 0.0719, 0.4741], ["C", "1a", 0.3667, 0.0814, 0.6729], ["C", "1a", 0.4028, 0.9723, 0.7672], ["C", "1a", 0.4047, 0.7657, 0.7465], ["C", "1a", 0.4311, 0.6702, 0.8351], ["C", "1a", 0.4419, 0.0591, 0.8738], ["C", "1a", 0.4693, 0.7704, 0.943], ["C", "1a", 0.4753, 0.9671, 0.9639], ["C", "1a", 0.5412, 0.2172, 0.3418], ["C", "1a", 0.5631, 0.1189, 0.4476], ["C", "1a", 0.6816, 0.9412, 0.4259], ["C", "1a", 0.6894, 0.2778, 0.5342], ["C", "1a", 0.7303, 0.3412, 0.3573], ["C", "1a", 0.8221, 0.3711, 0.4716], ["C", "1a", 0.8244, 0.4263, 0.2821], ["C", "1a", 0.8541, 0.2993, 0.7299], ["C", "1a", 0.9097, 0.994, 0.8019], ["C", "1a", 0.9127, 0.1915, 0.8215], ["C", "1a", 0.9525, 0.8924, 0.8896], ["C", "1a", 0.9664, 0.2878, 0.9307], ["H", "1a", 0.0504, 0.2561, 0.0935], ["H", "1a", 0.0591, 0.503, 0.5836], ["H", "1a", 0.0657, 0.5842, 0.2641], ["H", "1a", 0.2114, 0.6302, 0.4519], ["H", "1a", 0.2774, 0.993, 0.4087], ["H", "1a", 0.289, 0.1877, 0.4895], ["H", "1a", 0.388, 0.7004, 0.6729], ["H", "1a", 0.4231, 0.2917, 0.3372], ["H", "1a", 0.4233, 0.5387, 0.8229], ["H", "1a", 0.4466, 0.1905, 0.8875], ["H", "1a", 0.5015, 0.0334, 0.0374], ["H", "1a", 0.529, 0.1246, 0.2733], ["H", "1a", 0.5986, 0.3694, 0.5642], ["H", "1a", 0.6098, 0.8565, 0.3616], ["H", "1a", 0.6963, 0.8795, 0.4912], ["H", "1a", 0.7637, 0.4109, 0.2066], ["H", "1a", 0.8128, 0.9763, 0.4114], ["H", "1a", 0.8783, 0.9297, 0.728], ["H", "1a", 0.9502, 0.7611, 0.8771], ["H", "1a", 0.9718, 0.4192, 0.9439], ["O", "1a", 0.0331, 0.7246, 0.0731], ["O", "1a", 0.0945, 0.9846, 0.1884], ["O", "1a", 0.3436, 0.2477, 0.6876], ["O", "1a", 0.3703, 0.9754, 0.5695], ["O", "1a", 0.4946, 0.5002, 0.0217], ["O", "1a", 0.5489, 0.7591, 0.1315], ["O", "1a", 0.7955, 0.1897, 0.6275], ["O", "1a", 0.8359, 0.4708, 0.7434], ["N", "1a", 0.0453, 0.8976, 0.0953], ["N", "1a", 0.5061, 0.6674, 0.0401]]}}, "values": {"formation_energy_eV_per_atom": -0.178, "energy_above_hull_meV_per_atom": 331, "cohesive_energy_eV_per_atom": 5.12, "band_gap_eV": 1.84, "gap_is_direct": true, "least_direct_gap_eV": 1.84, "density_g_per_cm3": 1.52, "volume_Å3_per_atom": 9.49, "magnetic_order": "none", "covalent_groups_of_non_metals_per_formula_unit": {"C25H20N2O8": 1}, "dimensions_of_bonding": 0, "is_polar": true, "nearest_neighbours_Å": {"C–H": 1.08, "C–O": 1.21, "O–N": 1.22, "C–C": 1.38}, "neighbours": {"C1 and C12": "2 C at 1.39 Å and 1 N at 1.47 Å", "C2, C3, C4, C5, C9, C10, C11, C13, C20, C22, C24 and C25": "1 H at 1.08 Å and 2 C at 1.38 to 1.40 Å (C–C–C 118 to 121°)", "C6": "2 H at 1.09 Å (110° apart), 1 O at 1.46 Å and 1 C at 1.52 Å (O–C–C 111°)", "C7 and C21": "2 O at 1.21 to 1.34 Å (124 to 125° apart) and 1 C at 1.49 Å", "C8, C18, C19 and C23": "3 C at 1.39 to 1.51 Å", "C14": "2 H at 1.09 and 1.10 Å (107° apart) and 2 C at 1.51 and 1.56 Å (C–C–C 103°)", "C15": "4 C at 1.52 to 1.56 Å", "C16": "3 H at 1.09 Å and 1 C at 1.53 Å", "C17": "1 H at 1.10 Å, 1 O at 1.45 Å and 2 C at 1.50 and 1.55 Å", "H1, H2, H3, H4, H5, H6, H7, H8, H9, H10, H11, H12, H13, H14, H15, H16, H17, H18, H19 and H20": "1 C at 1.08 to 1.10 Å", "O1, O2, O5 and O6": "1 N at 1.22 to 1.23 Å", "O3 and O8": "1 C at 1.21 to 1.22 Å", "O4 and O7": "2 C at 1.33 to 1.46 Å (117 to 118° apart)", "N1 and N2": "2 O at 1.22 to 1.23 Å (124° apart) and 1 C at 1.47 Å"}, "lowest_mixture_of_other_formulas": [{"formula": "C", "share_of_atoms": 0.446}, {"formula": "H2O", "space_group": "R-3", "share_of_atoms": 0.273, "formation_energy_eV_per_atom": -1.067, "structure_is_from": "the Materials Project"}, {"formula": "(NH4)2CO3·H2O", "space_group": "Pnma", "share_of_atoms": 0.154, "formation_energy_eV_per_atom": -0.855, "structure_is_from": "OQMD"}, {"formula": "NH3·H2O", "space_group": "Pbca", "share_of_atoms": 0.127, "formation_energy_eV_per_atom": -0.675}], "energy_above_that_mixture_meV_per_atom": 331}, "measured": ["Measured at 293 K: a = 6.717 Å, b = 7.176 Å, c = 12.147 Å, α = 99.02°, β = 99.36° and γ = 91.87° (Bhuniya and Nanda, Organic & biomolecular chemistry, 2012; COD 7152166). The relaxed volume is 8.3% smaller. In the measured cell, the relaxed fractional coordinates put the farthest atom 0.38 Å from its measured place. One N atom's 2 nearest O in the measured crystal lie at a mean of 1.18 Å, and in the relaxed one the same atoms lie at a mean of 1.23 Å. Either the calculation or the measurement may be at fault, since published coordinates are often much less sure than the cell."], "notes_on_the_results": {"notes": ["DFT reaches this structure both by itself and after a learned potential has taken the relaxation's first steps. No distortion of lower symmetry was looked for, except any that an order of spins or orbitals brings, so the crystal may be unstable against one.", "Its volume ends 8% smaller than in the measured structure from which it began. The calculation leaves out thermal and zero-point expansion.", "The strongest bonds, judged by their lengths, form separate C₂₅H₂₀O₈N₂ groups, and the shortest contact between those is H–H at 2.18 Å. Between atoms other than H it is C–C at 3.12 Å.", "No moments survive from a start with parallel spins.", "The band gap is direct, at the zone-boundary point k = (0, 0, 0.5). Here k is in the reciprocal axes of the conventional cell.", "In our tests on crystals of molecules, so narrow a gap in r²SCAN+rVV10 was typically 25 to 40% narrower than HSE06's, which may itself be too narrow."]}, "run_times": {"relaxation_and_ground_state": ["The learned potential PET-MAD, first guess at the structure, which DFT may not use (55 atoms): 74 s on 4 vCPUs (AMD EPYC).", "r²SCAN+rVV10 single point, 2 runs (55 atoms, spin-polarised): 19 s (18 k-points) and 22 s (24 k-points) on 16 vCPUs (AMD EPYC).", "r²SCAN+rVV10 relaxation, 6 runs (55 atoms): from 13 s (18 k-points, 2 steps) to 65 s (18 k-points, 16 steps) on 16 vCPUs, summing to 3.6 min.", "r²SCAN+rVV10 single point with band energies, 2 runs (55 atoms, 24 k-points): 20 s (bands at 24 k-points) and 54 s (bands at 104 k-points) on 16 vCPUs (AMD EPYC).", "Together these used 94 vCPU-minutes."]}}